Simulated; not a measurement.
{"formula": "La6Au2ON", "space_group": "P2_1/c", "property": "Mössbauer parameters", "of": {"nucleus": "197Au"}, "method": {"name": "r²SCAN+rVV10", "program": "dft", "known_error": "Those of linear gold(I) were 11 to 38% too small, and those of square-planar gold(III) up to 1.9 mm/s off, most of all where the measured one is near zero."}, "notes": ["Spin–orbit coupling is left out, which can move the gradients at and beside Au. In our tests it moved some heavy elements' by next to nothing, and Bi's in Bi₂Se₃ by over half.", "The line was fitted to shifts from −1.47 to +2.45 mm/s, so one outside that range may be further off."], "structure": {"cell": {"a": 6.881, "b": 7.269, "c": 12.192, "beta": 124.14}, "sites": [["La", "4e", 0.1541, 0.2051, 0.4507], ["La", "4e", 0.2529, 0.7088, 0.4519], ["La", "4e", 0.3563, 0.0218, 0.2528], ["Au", "4e", 0.2103, 0.0684, 0.7489], ["O", "2a", 0, 0, 0], ["N", "2d", 0.5, 0, 0.5]], "relaxed_in": "r²SCAN+rVV10", "starting_structure": "a calculated one from the Alexandria database"}, "values": {"sites": {"Au": {"isomer_shift_mm_per_s": null, "quadrupole_splitting_mm_per_s": 1.24, "Vzz_1e21_V_per_m2": 11.4, "asymmetry": 0.4, "Vzz_axis": "at 60° to its shortest bond (to La)"}}}, "ground_state": {"method": "r²SCAN+rVV10", "program": "dft", "energy_above_hull_meV_per_atom": 11, "magnetic_order": "none"}, "notes_on_the_results": {"notes": ["The parameters are for atoms at rest. Velocities are for the γ ray of 77.3 keV. The splitting has the sign of eQVzz, for the ground level's tabulated quadrupole moment Q of +547 mb (Stone, IAEA, INDC(NDS)-0833, 2021).", "At Au the isomer shift comes out as +6.96 mm/s.", "By Löwdin's projections in the DFT code, Au's d orbitals hold 9.49 electrons, and dxy + dx²−y² − (dxz + dyz)/2 − dz² is −0.01, with z along the axis of Vzz. These counts move charge from anions to cations, so they compare only between sites with like neighbours, and to about 0.03 electron. A positive imbalance makes Vzz more positive, but uneven p orbitals, which aren't counted, often outweigh it.", "The isomer shift is against a source in Pt, from the density at the nucleus by a straight line that is fitted to the measured shifts of 12 sites. It misses those by nearly a fifth of their range, so the shift isn't given as a value."]}, "run_times": {"this_property": ["r²SCAN+rVV10 single point with electric field gradients (20 atoms, 392 k-points): 1.9 min on 16 vCPUs (Intel Xeon).", "r²SCAN+rVV10 single point with electric field gradients on a coarser k-mesh as a check (20 atoms, 200 k-points): 93 s on 4 vCPUs (Intel Xeon).", "r²SCAN+rVV10 single point (20 atoms, 200 k-points): 35 s on 16 vCPUs (AMD EPYC).", "Together these used 46 vCPU-minutes."]}}